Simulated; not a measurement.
{"material": "amorphous Si₈₄Sr₁₆ oxynitride with 74% N", "nominal_atomic_percent": {"N": 42.42, "O": 14.9, "Si": 35.85, "Sr": 6.83}, "how_its_cells_were_made": "The learned potential PET-MAD-S 1.6 cooled 6 melts of about 102 atoms (starting temperature 4000 to 4300 K) at 88 to 94 K/ps, with its pressure corrected to DFT's, to 45% of their starting temperature, and then to 300 K in a few ps. VASP, in r²SCAN+rVV10 without spin, then relaxed each glass's atoms and volume at 0 K. Springs kept the hot anions from pairing. So fast a quench leaves more disorder than a real glass has, and the composition may really crystallise or unmix.", "cell": "Number 5 of 6. One cell's values scatter about the glass's.", "atoms_in_the_cell": {"N": 44, "O": 15, "Si": 37, "Sr": 7}, "structure": {"method": "A learned potential's quench, last relaxed in r²SCAN+rVV10 by our DFT code.", "cubic_cell_side_angstrom": 10.985, "positions_angstrom": {"N": [[6.53, 10.45, 3.17], [2.99, 8.67, 7.38], [5.46, 5.76, 1.33], [1.01, 1.44, 6.67], [3.7, 1.81, 5.5], [8.55, 2.94, 6.87], [10.87, 2.63, 9.01], [9.66, 0.16, 5.37], [7.68, 5.89, 0.09], [1.25, 7.81, 5.21], [5.01, 6.76, 8.23], [3.47, 9.65, 9.86], [5.91, 0.21, 5.38], [3.88, 0.47, 3.24], [9.3, 10.37, 9.2], [6.94, 8.24, 1.89], [1.13, 2.38, 0.74], [2.81, 4.64, 0.62], [0.74, 8.81, 9.95], [4.81, 10.08, 1.1], [5.72, 7.99, 10.55], [1.77, 10.46, 5.4], [0.22, 9.66, 7.24], [3.84, 1.78, 0.69], [3.38, 7.6, 0.97], [1.13, 0.3, 9.47], [10.22, 0.83, 0.36], [5.72, 9.5, 8.19], [5.78, 2.36, 3.59], [0.32, 6.63, 7.54], [1.61, 4.88, 5.02], [9.4, 5.43, 5.88], [8.18, 1.75, 3.65], [10.26, 6.82, 10.15], [2.93, 3.15, 2.94], [4.18, 4.35, 5.02], [7.49, 10.79, 0.52], [10.92, 0.66, 3.08], [9.23, 4.92, 8.7], [7.52, 7.05, 8.54], [2.86, 5.99, 6.83], [7.83, 4.38, 4.36], [3.74, 0.32, 7.43], [1.94, 10.66, 1.13]], "O": [[6.7, 6.26, 6.01], [7.39, 3.73, 1.74], [7.92, 2.58, 9.15], [2.34, 6.75, 9.26], [6.32, 4.43, 7.83], [4.36, 8.9, 4.27], [8.12, 7.28, 4.22], [10.97, 4.01, 7.03], [5.9, 1.92, 7.53], [2.46, 3.46, 7.53], [3.16, 5.94, 2.93], [10.22, 2.89, 4.64], [9.6, 9.22, 0.68], [0.26, 7.49, 1.63], [5.88, 3.69, 10.51]], "Si": [[9.81, 1.34, 4.12], [7.09, 2.99, 7.74], [4.93, 1.09, 6.46], [3.68, 5.98, 1.31], [2.77, 2.99, 1.19], [1.95, 10.14, 10.44], [6.74, 0.94, 3.97], [4.28, 8.74, 0.15], [10.91, 10.12, 8.85], [0.51, 0.86, 1.57], [2.54, 0.78, 6.21], [8.63, 6.2, 9.68], [2.95, 4.45, 6.16], [4.07, 2.15, 3.82], [3.65, 0.32, 1.52], [6.52, 9.86, 1.54], [0.74, 7.17, 9.1], [4.04, 9.81, 8.21], [6.57, 4.6, 0.63], [2.93, 4.6, 3.88], [0.18, 0.01, 6.08], [9.02, 10.63, 10.88], [1.41, 6.35, 5.94], [9.32, 3.21, 8.49], [10.67, 8.11, 0.27], [0.91, 2.82, 7.59], [4.99, 10.32, 4.02], [6.54, 7.1, 0.77], [6.42, 6.04, 7.58], [9.1, 3.75, 5.42], [3.35, 7.1, 7.92], [1.64, 9.01, 6.32], [0.35, 1.61, 10.31], [6.06, 8.04, 8.93], [10.18, 5.43, 7.36], [8.05, 5.96, 5.05], [7.24, 3.2, 3.28]], "Sr": [[5.86, 1.19, 10.32], [8.01, 10.01, 7.05], [0.31, 5.04, 1.29], [3.95, 4.42, 9.4], [9.08, 9.13, 3.15], [5.5, 6.91, 3.83], [2.15, 8.73, 3.04]]}}, "density": {"method": "The volume that VASP's r²SCAN+rVV10 gave after the learned potential's quench.", "known_error": "It was 4% from the measured density (root mean square) in 45 oxide glasses and dense films.", "g_per_cm3": 3.14}, "thermal_conductivity": {"method": "Calculated by the harmonic theory of Allen and Feldman, in r²SCAN+rVV10 without spin, by our plane-wave PAW DFT code. That relaxed the cell's atoms again at its volume, to 0.003 eV/Å, and found its force constants by perturbation theory, at 500 eV and Γ. They were interpolated to 4×4×4 wavevectors, with the long-ranged forces of the Born charges. A mode's diffusivity sums its couplings to the others by the heat flux, and we gave that sum's delta function a Gaussian's standard deviation of 1.6 meV, which is four spacings of the lower half of the modes. The modes have Bose–Einstein statistics, and the structure is frozen at every temperature. Anharmonicity, the long free paths of sound waves, any electrons' heat and a film's interfaces are left out.", "known_error": "It usually reads low, and it failed its check on films. For about 55 bulk oxide glasses at room temperature, it gave a median 0.8 of the measured value, and 0.65 to 1.1 for eight in ten. About a quarter of those were measured as diffusivities, which we multiplied by our own heat capacities. For 19 oxide and nitride films the median was 0.8 too, but that range was 0.5 to 1.6, and it predicted the changes between one laboratory's films no better than assuming none. In–Zn and In–Ga–Zn oxides read 0.45 to 0.75, and no oxide of Hf or Zr could be checked. Other temperatures are nearly unchecked, and the cold values can be much lower still, as Si₃N₄'s was at 100 K.", "at_300_k_w_per_m_k": 0.912, "along_x_y_and_z_at_300_k_w_per_m_k": [0.915, 0.986, 0.837], "by_temperature_w_per_m_k": {"100 K": 0.368, "150 K": 0.561, "200 K": 0.711, "250 K": 0.825, "300 K": 0.912, "400 K": 1.03, "500 K": 1.11, "600 K": 1.15}}, "dielectric_response": {"method": "Perturbation theory in r²SCAN+rVV10 by our DFT code, on a shifted 2×2×2 mesh, with the ions' part from the harmonic modes at Γ. One soft mode can dominate that part in a cell.", "known_error": "These weren't themselves checked against measurements. In 356 oxide cells both constants were a median 2% above those of a method in VASP, whose static constant erred by about 25% against measured oxides. That one was 1.6 to 1.8 times too high for five of nine films with much La or Zr, and only 0.4 to 0.6 of the four highest measured constants, those of Nb₂O₅, SrTa₂O₆, LaLuO₃ and a bismuth borate.", "electronic_dielectric_constant": 3.53, "static_dielectric_constant": 9.69, "mean_born_charges_e": {"N": -2.32, "O": -1.97, "Si": 3.08, "Sr": 2.56}}, "run_times": ["r²SCAN+rVV10 relaxation, perturbation theory with a field and Allen–Feldman sums in our DFT code (103 atoms): 444 s on 16 vCPUs (AMD EPYC)."]}